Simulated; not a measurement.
{"formula": "C2H10O3S", "space_group": "P2_1/c", "property": "Bader charges", "method": {"name": "r²SCAN+rVV10, with Bader's analysis of the density", "program": "our DFT code", "known_error": "In our tests on over 100 crystals, our DFT code's and VASP's mean charges of an element differed by 0.01 e in the median, and by about 0.3 e at most, in perchlorates, where our DFT code's match a calculation with all the electrons."}, "notes": ["Sites are numbered by element in the order of the structure's list, and are given only where an element's atoms differ by 0.05 e or more.", "A Bader charge is not an oxidation state: in a salt it's usually smaller, and in an alloy it also counts how the atoms share the space.", "Our own script averages the atoms' charges, and gives any maximum of the density on a bond between two like atoms of a non-metal or metalloid to those atoms.", "The remaining notes are on the crystal's structure and ground state.", "In a crystal of molecules, the gap in r²SCAN+rVV10 was typically 35 to 45% narrower than by G₀W₀ in our tests."], "structure": {"cell": {"a": 6.29, "b": 8.812, "c": 10.573, "beta": 106.02}, "sites": [["C", "4e", 0.0319, 0.2229, 0.4561], ["C", "4e", 0.2881, 0.6667, 0.9254], ["H", "4e", 0.0498, 0.6493, 0.1258], ["H", "4e", 0.1321, 0.1928, 0.924], ["H", "4e", 0.1298, 0.1567, 0.5391], ["H", "4e", 0.1552, 0.6157, 0.8482], ["H", "4e", 0.2177, 0.1249, 0.217], ["H", "4e", 0.2297, 0.0052, 0.7931], ["H", "4e", 0.3529, 0.1475, 0.7563], ["H", "4e", 0.3567, 0.586, 0.0042], ["H", "4e", 0.4187, 0.7102, 0.8857], ["H", "4e", 0.4707, 0.0827, 0.2612], ["O", "4e", 0.0563, 0.5801, 0.3763], ["O", "4e", 0.3176, 0.0399, 0.7353], ["O", "4e", 0.3621, 0.1591, 0.2713], ["S", "4e", 0.1782, 0.676, 0.4945]], "relaxed_in": "r²SCAN+rVV10", "starting_structure": "a measured one, of the deuterated compound, from the Crystallography Open Database"}, "values": {"mean_charges_e": {"C": -0.2, "H": 0.31, "O": -1.3, "S": 1.26}, "charges_of_unlike_sites_e": {"H1": 0.1, "H2": 0.09, "H3": 0.1, "H4": 0.08, "H5": 0.62, "H6": 0.62, "H7": 0.64, "H8": 0.1, "H9": 0.08, "H10": 0.64, "O1": -1.35, "O2": -1.28, "O3": -1.28}, "mean_basin_volumes_Å3": {"C": 11.1, "H": 4.4, "O": 18.3, "S": 17.6}}, "ground_state": {"method": "r²SCAN+rVV10", "program": "our DFT code", "energy_above_hull_meV_per_atom": 97, "magnetic_order": "none"}, "notes_on_the_results": {"notes": ["The remaining notes are on the crystal's structure and ground state.", "Its volume ends 9% smaller than in the measured structure from which it began. The calculation leaves out thermal and zero-point expansion."]}, "run_times": {"this_property": ["Our DFT code, r²SCAN+rVV10 single point with Bader charges (64 atoms, 72 k-points): 46 s on 16 vCPUs (Intel Xeon)."]}}